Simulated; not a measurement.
{"formula": "RbPSe6", "space_group": "Pca2_1", "property": "electric field gradients and quadrupole couplings", "method": {"name": "r²SCAN+rVV10", "program": "dft", "known_error": "In our tests on 74 crystals, 83 quadrupole couplings of various elements lay typically 10% from the measured ones, and within 25% four times in five, though small ones can be far off."}, "notes": ["The gradients are for atoms at rest. Vzz is the tensor's principal value of largest size. A coupling is the size of eQVzz/h, for the isotope's tabulated quadrupole moment Q (Stone, IAEA, INDC(NDS)-0833, 2021). A site's number counts its element's sites in the structure's order.", "The remaining notes are on the crystal's structure and ground state.", "The gap in r²SCAN+rVV10 is typically 20 to 30% too narrow, by our tests."], "caution": "Some of these results are doubtful; see the notes after them.", "values": {"sites": {"Rb": {"Vzz_1e21_V_per_m2": -2.83, "asymmetry": 0.68, "Vzz_axis": "towards a neighbouring Se", "isotope": "87Rb", "quadrupole_coupling_size_MHz": 9.13, "highest_NQR_line_MHz": 4.9}, "P": {"Vzz_1e21_V_per_m2": -3.12, "asymmetry": 0.95}, "Se1": {"Vzz_1e21_V_per_m2": -55.3, "asymmetry": 0.47}, "Se2": {"Vzz_1e21_V_per_m2": -57.7, "asymmetry": 0.48}, "Se3": {"Vzz_1e21_V_per_m2": 46.8, "asymmetry": 0.13}, "Se4": {"Vzz_1e21_V_per_m2": -64.1, "asymmetry": 0.24}, "Se5": {"Vzz_1e21_V_per_m2": 45.5, "asymmetry": 0.09}, "Se6": {"Vzz_1e21_V_per_m2": -50.4, "asymmetry": 0.43}}}, "structure": {"cell": {"a": 11.792, "b": 6.852, "c": 11.414}, "sites": [["Rb", "4a", 0.1317, 0.185, 0], ["P", "4a", 0.1659, 0.7714, 0.3091], ["Se", "4a", 0.0833, 0.6735, 0.1348], ["Se", "4a", 0.1051, 0.2559, 0.6889], ["Se", "4a", 0.1246, 0.0749, 0.3384], ["Se", "4a", 0.1297, 0.9327, 0.6098], ["Se", "4a", 0.1354, 0.5629, 0.4477], ["Se", "4a", 0.1456, 0.7352, 0.7798]], "relaxed_in": "r²SCAN+rVV10", "starting_structure": "a measured one from the Crystallography Open Database"}, "ground_state": {"method": "r²SCAN+rVV10", "program": "dft", "energy_above_hull_meV_per_atom": 0, "magnetic_order": "none"}, "notes_on_the_results": {"notes": ["Where the asymmetry is near 1, Vzz's sign and axis say little."]}, "run_times": {"this_property": ["r²SCAN+rVV10 single point with electric field gradients (32 atoms, 54 k-points): 53 s on 16 vCPUs (AMD EPYC)."]}}